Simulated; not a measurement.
{"what": "The passage of one Br atom through monolayer h-BN with a Stone–Wales defect.", "series": ["Non-metal atoms through monolayer h-BN with a Stone–Wales defect (the atom changes)", "Br atoms through openings in monolayer h-BN (the opening changes)", "Br atoms through sheets with a Stone–Wales defect (the sheet changes)"], "method": "Plane-wave PAW DFT in VASP 6.6.1, with Gaussian smearing of 0.01 eV, and a correction of the energy for the cell's dipole. Structures, and every value that names no other method, are from r²SCAN+rVV10 on Γ alone, at its own lattice constant. Structures, paths and vibrations are on quicker settings (450 eV, coarser grids and softer datasets), and the values under energies are single points at 500 eV. At each minimum and top the next lower total moment was tried too. So was the next higher, if the free guest and the empty sheet have that much, if moments were opposed, or if the gap for turning a spin was under 1.2 eV. Where a low-lying state had two or more unpaired electrons on separate atoms, one start with those opposed was tried as well. The periodic cell is neutral, with one guest, and the sheet free-standing, with no substrate or field. Spin is collinear, with no spin–orbit coupling. Energies are static, with no zero-point or thermal terms, except where they say so.", "search": "The learned potential PET-MAD-S 1.6 proposed the structures: it dropped the atom on up to ten spots of each face (or of one, where they're alike) and put it at 16 random places in the sheet, all within 2.5 Å of the defect's middle, and relaxed 14 ways through, of which 1 had its minima relaxed in DFT. The minima and tops given here were then relaxed in r²SCAN+rVV10, with every atom free and the cell fixed, by our own optimiser. A hop's images were roughly relaxed across it, each with a spring to its proposed place, and its saddle was then converged with no spring. A saddle's order was tested only in the guest's own vibrations. The atom was also dropped into the widest channel in r²SCAN+rVV10 itself, and straight over the potential's best landing if that lay within the sheet and no other drop had reached it. The path is the lowest over all those hops, which may be joined through copies by symmetry. Hops that looked far lower than the highest weren't climbed. No path was tried on which the atom stays behind in place of one of the sheet's, or carries one away, so a lower route may exist.", "lab_check": "This kind missed its only measured barrier: r²SCAN+rVV10 gives 4.2 eV for H through flat graphene, four times the 1.0 eV that one lab infers for it (Sun et al., arXiv:1912.09220), perhaps of another process. H's binding to graphene is within 3% of a value inferred from its lifetime on graphite, and Si's bond in graphene's vacancy within 4% of its imaged length. Six of seven observed sites or moments are right. The exception is H on h-BN, which is seen on B in a thin film, and here rests unbonded. Nothing is checked for the chalcogenides, or for a barrier at a defect.", "known_errors": "The search can miss a lower path or minimum. Two random cases that were searched again, harder and from another seed, gave the same within 1 meV, which is too few to say how often. The cell's size is still untested for atoms. The other functionals are at the main one's lattice constant, so part of their spread is strain. In graphene and h-BN, RPBE gains about 0.8 eV for each Å by which the sheet's bonds lengthen in all, which can be most of a low barrier, and rev-vdW-DF2 a third of that. ", "definitions": "A minimum counts if the guest has pulled none of the sheet's atoms from its place and lies within 3.3 Å of the defect's axis, or else only where no other was found. A landing is the lowest such one that an atom dropped from that side relaxed into, which can lie within the sheet, or any lower one on the paths at over 0.5 Å from the middle on that side, if the way from there has the same top. A barrier is the path's top over that landing, so it leaves out the energy to get away again afterwards. The binding energy is the free atom's and the empty sheet's, less that of the deepest minimum that counts, which needn't lie on the path. A height is over the sheet's middle plane, as that lies about the atom. ", "doubts": ["Some of these results are doubtful; see the notes after them."], "empty_sheet": {"cell": "B36N36", "lattice_constant_A": 2.498, "faces_are_alike": false, "widest_straight_channel_radius_to_the_nuclei_A": 1.51, "buckling_A": 1.7, "cell_moment_muB": 0, "gap_between_the_cells_levels_at_Γ_eV": {"r²SCAN+rVV10": 3.95, "HSE06+D3(BJ)": 4.72}, "about": "It was relaxed from the lowest form that an earlier search, in our DFT code, had found from starts near the plain cut. One whose atoms have hopped to other sites could be lower.", "largest_move_as_the_opening_relaxed_A": 0.92}, "free_atom_moment_muB": {"r²SCAN+rVV10": 1.0, "HSE06+D3(BJ)": 1.0, "rev-vdW-DF2": 1.0, "RPBE+D3(0)": 1.0}, "outcome": "In the atom's deepest minimum the rotated bond has turned back, so the defect is gone, which gains the sheet alone 7.1 eV in r²SCAN+rVV10. The lowest path that was found goes by way of that healed sheet, so its top is no barrier for passing through the defect, and neither that nor a binding energy is given.", "top_of_the_path": {"height_A": -0.07, "nearest_neighbours_A": {"B": [1.85, 1.85]}, "moment_in_the_guest's_paw_sphere_muB": 0.0, "guest_bader_charge_e": -0.66, "largest_move_of_a_sheet_atom_A": 3.27, "sheet_bonds_opened": ["B–B from 1.69 to 3.71 Å", "N–N from 1.45 to 2.57 Å", "B–N from 1.49 to 4.37 Å"], "sheet_bonds_made": ["B–N from 2.47 to 1.58 Å"], "cell_moment_muB": {"r²SCAN+rVV10": 1.0, "HSE06+D3(BJ)": 1.0, "rev-vdW-DF2": 1.0, "RPBE+D3(0)": 1.0}, "gap_between_the_cells_levels_at_Γ_eV": {"r²SCAN+rVV10": 2.76, "HSE06+D3(BJ)": 3.54}, "energy_of_deforming_the_sheet_alone_eV": 5.55}, "path": {"about": "From above to below, in r²SCAN+rVV10 on the quicker settings. Energies count from the landing from above, and the images' include the smearing's entropy. Images are only roughly relaxed, on springs, and can lie a few per cent over a saddle. Of two humps in a hop that mirror each other only one was climbed.", "steps": [{"minimum_eV": 0.0, "height_A": 2.74, "nearest_neighbours_A": {"N": [2.71]}}, {"hop": "it gave no reliable top, but its images lie well under the highest hop's", "highest_image_eV": 9.18}, {"minimum_eV": 8.46, "height_A": 1.7, "nearest_neighbours_A": {"B": [2.03, 2.15]}}, {"hop": "not climbed, as it looked far lower than the highest"}, {"minimum_eV": 8.53, "height_A": 1.5, "nearest_neighbours_A": {"B": [2.05, 2.05]}}, {"hop": "climbed", "top_eV": 10.33, "images_height_A": [1.5, 1.46, 1.38, 1.2, 0.93, 0.56, -0.07, -0.35, -0.77, -1.18, -1.55, -1.78, -1.82, -2.16, -2.29, -2.41, -2.61, -2.73, -2.79, -2.73, -2.83, -2.9, -3.07, -3.07, -2.96, -2.87, -2.78, -2.74], "images_eV": [8.53, 8.59, 8.62, 8.74, 9.07, 9.67, 10.33, 10.18, 9.48, 8.55, 7.67, 7.02, 5.97, 3.54, 2.65, 0.33, 0.06, 0.08, 0.17, 0.19, 0.1, 0.13, 0.22, 0.18, 0.16, 0.08, 0.02, 0.0], "images_cell_moment_muB": [1.0, 1.0, 1.0, 1.0, 1.0, 1.0, 1.0, 1.0, 1.0, 1.0, 1.0, 1.0, 1.0, 1.0, 1.0, 1.0, 1.0, 1.0, 1.0, 1.0, 1.0, 1.0, 1.0, 1.0, 1.0, 1.0, 1.0, 1.0], "its_dips_relaxed": [{"minimum_eV": 0.0, "height_A": -2.75, "nearest_neighbours_A": {"N": [2.71], "B": [3.09]}}, {"minimum_eV": 0.0, "height_A": -2.74, "nearest_neighbours_A": {"N": [2.71]}}]}, {"minimum_eV": 0.0, "height_A": -2.74, "nearest_neighbours_A": {"N": [2.71]}}], "crosses_this_far_from_the_axis_A": 0.6}, "structures": {"about": "Cartesian positions in Å, from r²SCAN+rVV10, of the guest and then of 24 of the sheet's atoms about its way.", "cell": [[14.99, 0.0, 0.0], [-7.495, 12.982, 0.0], [0.0, 0.0, 14.0]], "empty": ["B -0.38 -0.44 -0.42", "N 0.29 0.62 0.12", "B -1.72 2.44 0.19", "N -0.36 1.89 0.39", "N -1.79 3.92 0.30", "B 1.82 -3.98 -0.36", "B 0.43 -1.91 -0.62", "N 1.75 -2.51 -0.37", "B 1.76 0.65 0.35", "N 2.94 -0.26 0.14", "B 0.74 2.72 0.74", "N 1.97 1.98 0.81", "N 0.67 4.13 0.79", "B 2.96 -1.72 -0.10", "B 4.28 0.40 0.23", "B 3.22 2.63 0.69", "N 4.40 1.84 0.44", "N -3.21 -2.63 -0.65", "B -3.01 0.27 -0.34", "N -1.82 -0.55 -0.61", "N -2.97 1.72 -0.07", "B -0.67 -4.13 -0.66", "B -1.95 -1.98 -0.77", "N -0.71 -2.73 -0.89"], "top_of_the_path": ["Br 0.53 -0.31 0.57", "B -1.24 0.72 1.69", "N -1.20 0.69 3.04", "B -1.87 2.57 0.37", "N -0.68 1.93 0.85", "N -1.85 3.97 0.01", "B 1.93 -4.05 -0.18", "B 0.67 -2.12 0.26", "N 1.94 -2.61 -0.05", "B 2.17 0.48 0.26", "N 3.24 -0.37 -0.05", "B 0.60 2.54 0.53", "N 1.96 1.86 0.38", "N 0.65 3.96 0.19", "B 3.18 -1.83 -0.14", "B 4.47 0.36 -0.18", "B 3.19 2.56 0.08", "N 4.42 1.80 -0.12", "N -3.10 -2.54 0.19", "B -3.16 0.34 0.36", "N -2.01 -0.38 0.85", "N -3.12 1.80 0.23", "B -0.62 -4.05 0.08", "B -1.90 -1.79 0.53", "N -0.63 -2.63 0.38"]}, "notes_on_the_results": {"doubts": ["At the top of the path the guest has pulled one of the sheet's atoms from its place."]}, "run_times": ["r²SCAN+rVV10 relaxations of the perfect sheet's unit in VASP, at eight lattice constants (2 atoms): 412 s on 8 vCPUs (AMD EPYC).", "r²SCAN+rVV10 relaxation in VASP, with any trials of other spin states, 20 runs (72 to 73 atoms): 257 to 7,239 s each on 16 vCPUs (AMD EPYC, Intel Xeon).", "a search for resting places and paths, by the learned potential PET-MAD-S 1.6 (73 atoms): 2,228 s on 8 vCPUs (Intel Xeon).", "r²SCAN+rVV10 relaxation of one image across its path, in VASP, 81 runs (73 atoms): 483 to 6,872 s each on 16 vCPUs (AMD EPYC, Intel Xeon).", "r²SCAN+rVV10 search for a saddle in VASP, which didn't settle, 2 runs (73 atoms): 6,691 to 8,465 s each on 16 vCPUs (AMD EPYC, Intel Xeon).", "r²SCAN+rVV10 search for a saddle in VASP, with the guest's vibrations and any trials of other spin states there, 2 runs (73 atoms): 2,224 to 7,916 s each on 16 vCPUs (AMD EPYC).", "single points in VASP, with any trials of other spin states, by r²SCAN+rVV10, rev-vdW-DF2, RPBE+D3(0), 4 runs (72 to 73 atoms): 386 to 1,703 s each on 16 vCPUs (AMD EPYC, Intel Xeon).", "single points in VASP, with any trials of other spin states, by r²SCAN+rVV10, HSE06+D3(BJ), 4 runs (72 to 73 atoms): 375 to 665 s each on 32 vCPUs (AMD EPYC, Intel Xeon).", "single points in VASP, with any trials of other spin states, by r²SCAN+rVV10 (72 atoms): 2,400 s on 16 vCPUs (AMD EPYC).", "the guest's vibrations by finite differences, in r²SCAN+rVV10, in VASP (73 atoms): 1,952 s on 16 vCPUs (AMD EPYC).", "single points in VASP, with any trials of other spin states, by r²SCAN+rVV10, rev-vdW-DF2, RPBE+D3(0), 2 runs (1 to 2 atoms): 210 to 493 s each on 8 vCPUs (AMD EPYC).", "single points in VASP, with any trials of other spin states, by r²SCAN+rVV10, HSE06+D3(BJ), 2 runs (1 to 2 atoms): 146 to 341 s each on 8 vCPUs (AMD EPYC).", "single points in VASP, with any trials of other spin states, by r²SCAN+rVV10 (1 atoms): 458 s on 8 vCPUs (AMD EPYC).", "r²SCAN+rVV10 relaxation in VASP, with any trials of other spin states (2 atoms): 178 s on 8 vCPUs (AMD EPYC)."]}